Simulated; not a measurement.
{"formula": "GdNi3Al9", "space_group": "R32", "property": "magnetic ground state among collinear orders", "method": {"name": "r²SCAN", "program": "dft", "known_error": "On compounds whose moments are Gd's in our tests, it told rightly whether a magnet has a net moment or is an antiferromagnet in 74 of 88, and gave a net moment to 14 of the 68 antiferromagnets. Its competing phases and elements may have used one too. Put on one zero, their energies agreed within 0.13 meV per atom in nine of ten, but about one magnetic run in fifty ended in another state."}, "notes": ["The moments are spins alone, and a site's is that within a sphere whose radius is about 0.4 of its atom's shortest bond.", "r²SCAN can choose the wrong magnetic order in a metal."], "caution": "Some of these results are doubtful; see the notes after them.", "values": {"magnetic_order": "antiferromagnetic", "kind_of_order_is_decided_in_this_method": true, "net_moment_μB_per_formula_unit": 0.0, "site_moments_μB": {"Gd": [7.12, -7.12]}, "list_of_orders": [{"order": "spins opposed in all of the Gd–Gd pairs at 4.19 Å and none at 9.12 Å", "energy_meV_per_magnetic_atom": -9.8}, {"order": "the ground state's order (spins opposed in all of the Gd–Gd pairs at 4.19 Å and all at 9.12 Å)", "energy_meV_per_magnetic_atom": -9.7}, {"order": "spins opposed in 1/3 of the Gd–Gd pairs at 4.19 Å and all at 9.12 Å", "energy_meV_per_magnetic_atom": -6.0}, {"order": "spins opposed in 1/3 of the Gd–Gd pairs at 4.19 Å and none at 9.12 Å", "energy_meV_per_magnetic_atom": -4.7}, {"order": "parallel spins", "energy_meV_per_magnetic_atom": 0}]}, "structure": {"cell": {"a": 7.255, "c": 27.319}, "sites": [["Gd", "6c", 0, 0, 0.1668], ["Ni", "18f", 0, 0.6606, 0.4179], ["Al", "6c", 0, 0, 0.0518], ["Al", "6c", 0, 0, 0.2819], ["Al", "6c", 0, 0, 0.3867], ["Al", "9d", 0.6658, 0, 0], ["Al", "9e", 0.7923, 0, 0.5], ["Al", "18f", 0, 0.329, 0.5683]], "relaxed_in": "r²SCAN", "starting_structure": "a calculated one from the Materials Project"}, "ground_state": {"method": "r²SCAN", "program": "dft", "energy_above_hull_meV_per_atom": 0}, "notes_on_the_results": {"notes": ["By their coarse meshes of k-points, the list's energies can be several meV off.", "Spins are opposed in all of the Gd–Gd pairs at 4.19 Å. The spins form alternating (101) layers, 2.0 to 4.1 Å apart.", "This is the lowest state found from eight collinear starts. The list's distances and energies, per Gd, are from rougher runs with fewer k-points, on the structure relaxed from parallel spins. With the two compared states relaxed and with the full k-points, this state lies 12.3 meV per Gd below parallel spins. The order that is lowest in the list has no final run to set against this one, so the pattern of the opposed spins is in doubt. The list leaves out further states, from −2.9 up."]}}